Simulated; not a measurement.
{"material": "Zr₃Ir on AlGaN₂(0001)", "family": "contacts to nitride semiconductors", "design": {"semiconductor": "AlGaN2", "face": "(0001)", "contact": "Zr3Ir"}, "name": "Zr₃Ir on AlGaN₂(0001)", "semiconductor": "AlGaN2", "semiconductor_face": "(0001)", "contact": "Zr3Ir", "contact_structure": "relaxed from COD 2020030", "contact_space_group": "I-42m", "spin": "none, so any magnetic order is left out", "terminating_element": null, "segregated_element": null, "method": "Periodic cells of alternating semiconductor and contact, each with two interfaces and its own orientation of the contact, which takes the strain. The learned potential PET-MAD chose each cell's endings and arrangement. Our DFT code then relaxed all but the semiconductor's middle in r²SCAN (PAW, 480 eV). A barrier joins r²SCAN's Fermi level to the bulk's HSE06 band edges through the electrostatic potential in that middle, with spin–orbit coupling in the valence edge. It is the named face's, and the interface energy is the mean of that face's and the opposite one's. The interface energy is against the bulk semiconductor and the strained contact, whose strain energy is the learned potential's, at the chemical potentials given, which are in the middle of any range that is left free, and against the pure element for any added atoms. That with no reservoir has each cell at the potentials that favour it least, of those that the two crystals allow with the difference between the two mixed elements held as given. A relaxation has settled once its forces are under 0.12 eV/Å and the next step promises under 0.03 eV, or once they are under 0.35 eV/Å and two steps have gained under 0.03 eV.", "check_against_measurements": {"summary": "This method failed its comparison with measurements on such contacts. Against published electron barriers of 13 contacts on GaN and AlN, it was 1.16 eV off (root mean square), though studies of n-type and p-type layers differ by more than that among themselves. Within one study, the difference between two contacts was 1.00 eV off, which is worse than the 0.42 eV of predicting none. AlGaN₂, BN, most compounds and interface energies are unchecked. That comparison came before the search was made to favour stoichiometric faces, and a rerun of most of its cases was still worse than predicting none. The calculated gaps of GaN and AlN are 3.15 and 5.61 eV, against a measured 3.43 (Liu et al., MRS Proceedings) and 6.02 (Physical Review B 82, 075208, 2010). So these values are this method's, and aren't known to be a real contact's.", "properties": {}}, "notes": ["across this face the ordered alloy is a stack of pure planes, and each face is tried with only three of its four endings, so which parent compound's layer the contact meets, and a surplus of up to a plane, needn't be a preference", "on this polar face the barrier is rough, as the potential's slope in the semiconductor's middle is followed in a straight line to the face", "every interface is clean and at 0 K; the search lets the outer 3 to 4 Å of each crystal mix, which for a reactive metal can take up most or all of the contact, as that may be only 11 Å thick", "the search is short and can miss the lowest arrangement, and the barriers have no image lowering or band bending", "the k-mesh is shifted to leave out the zone's centre, so states at a band's very edge aren't sampled; a negative barrier means that the Fermi level lies in the band, and its size is rough", "VASP supplied the band edges' small steps from the k-mesh to the true extrema, and the spin–orbit shift", "the two mixed elements' chemical potentials differ as the energies of formation of AlN and GaN do, or as nearly as the contact allows", "in choosing the cells, any more or less N than a stoichiometric face has was priced at whichever end of the semiconductor's range of chemical potentials favours it least", "AlGaN₂ is an ordered crystal, which stands for the alloy with equal parts", "the search could add or remove outer atoms, so the element that meets the contact needn't be the one that usually ends this face"], "caution": "Some of these results are doubtful; see the notes after them.", "electron_barrier_eV": 1.01, "hole_barrier_eV": 3.17, "hse06_band_gap_eV": 4.18, "interface_energy_J_per_m2": -1.11, "interface_energy_with_no_reservoir_J_per_m2": 0.05, "values_are": "means over the cells", "cells_without_a_result": 0, "barrier_standard_error_eV": 0.27, "barrier_standard_error_is": "from the 0.27 eV by which such a contact's cells usually scatter", "chemical_potentials_against_the_elements_eV": {"Al": -2.6, "Ga": -0.65, "N": -0.65, "Zr": -0.39, "Ir": -1.16}, "cells": [{"contact_face": "(110)", "contact_strains_percent": [3.3, -4.8], "area_angstrom2": 42.8, "formula": "Al20Ga19Ir8N45Zr30", "electron_barrier_eV": 1.01, "hole_barrier_eV": 3.17, "interface_energy_J_per_m2": -1.11, "rough_electron_barrier_at_the_opposite_face_eV": 1.16, "k_mesh": [6, 4, 1], "largest_force_eV_per_angstrom": 0.15, "relaxation_settled": true, "thickest_mixed_layer_angstrom": 3.6, "contact_atoms": 38, "contact_atoms_over_3.6_angstrom_from_the_semiconductors": 21, "structure_from_the_learned_potential": {"lattice_angstrom": [[0.0, 5.448, 0.0], [-7.864, -2.724, 0.0], [1.407, 1.123, 39.379]], "species": ["Zr", "Zr", "Zr", "Ir", "Ir", "Zr", "N", "Zr", "Zr", "Zr", "N", "Zr", "N", "N", "N", "Zr", "Ga", "Ga", "Ga", "Ga", "N", "N", "N", "N", "N", "Al", "Al", "Al", "Al", "Al", "N", "N", "N", "N", "N", "Ga", "Ga", "Ga", "Ga", "Ga", "N", "N", "N", "N", "N", "Al", "Al", "Al", "Al", "Al", "N", "N", "N", "N", "N", "Ga", "Ga", "Ga", "Ga", "Ga", "N", "N", "N", "N", "N", "Al", "Al", "Al", "Al", "Al", "N", "N", "N", "N", "N", "Ga", "Ga", "Ga", "Ga", "Ga", "Al", "Al", "N", "N", "N", "N", "Al", "N", "Al", "Al", "Zr", "N", "N", "N", "Zr", "Zr", "N", "N", "Zr", "Zr", "Zr", "Ir", "Ir", "Zr", "Zr", "Zr", "Zr", "Zr", "Zr", "Ir", "Ir", "Zr", "Zr", "Zr", "Zr", "Zr", "Zr", "Ir", "Ir", "Zr", "Zr", "Zr"], "cartesian_positions_angstrom": [[-6.83, 0.816, -15.568], [-3.987, 2.371, -15.176], [-1.748, 5.0, -15.065], [-4.439, -0.411, -14.765], [-1.376, 2.22, -14.702], [-6.753, -1.89, -13.856], [-6.33, 0.119, -13.539], [-8.157, 0.77, -12.433], [-5.053, 1.251, -12.349], [-3.356, 3.831, -12.314], [-7.041, 2.488, -12.141], [-1.403, 0.839, -11.9], [-2.069, 2.722, -11.024], [-3.59, 0.144, -10.968], [-4.711, 2.816, -10.652], [-6.674, 2.464, -10.016], [-4.95, -0.778, -9.856], [-1.397, 4.303, -9.891], [-7.473, -0.426, -9.93], [-3.292, 1.785, -9.857], [-4.696, -0.898, -7.906], [-1.595, 4.495, -7.939], [-3.15, 1.788, -7.949], [-6.311, 1.847, -7.898], [0.029, 1.826, -7.907], [-3.142, -0.024, -7.325], [-4.73, 2.73, -7.314], [-6.277, 0.032, -7.299], [-0.023, 0.007, -7.272], [-1.564, 2.689, -7.326], [-6.29, 0.004, -5.425], [-3.14, 0.002, -5.45], [-4.712, 2.726, -5.442], [-0.017, 0.002, -5.417], [-1.578, 2.718, -5.452], [-7.865, -0.9, -4.749], [-4.716, -0.906, -4.754], [-6.289, 1.82, -4.754], [-1.584, 4.532, -4.746], [-3.146, 1.813, -4.752], [-7.864, -0.908, -2.798], [-4.718, -0.908, -2.798], [-6.291, 1.816, -2.798], [-1.573, 4.54, -2.798], [-3.145, 1.816, -2.798], [-6.291, 0.0, -2.226], [-3.145, 0.0, -2.226], [-4.718, 2.724, -2.226], [0.0, 0.0, -2.226], [-1.573, 2.724, -2.226], [-6.291, 0.0, -0.334], [-3.145, 0.0, -0.334], [-4.718, 2.724, -0.334], [0.0, 0.0, -0.334], [-1.573, 2.724, -0.334], [-7.864, -0.908, 0.334], [-4.718, -0.908, 0.334], [-6.291, 1.816, 0.334], [-1.573, 4.54, 0.334], [-3.145, 1.816, 0.334], [-7.864, -0.908, 2.3], [-4.718, -0.908, 2.3], [-6.291, 1.816, 2.3], [-1.573, 4.54, 2.3], [-3.145, 1.816, 2.3], [-6.291, 0.0, 2.872], [-3.145, 0.0, 2.872], [-4.718, 2.724, 2.872], [0.0, 0.0, 2.872], [-1.573, 2.724, 2.872], [-6.305, -0.006, 4.978], [-3.108, -0.003, 4.787], [-4.705, 2.719, 4.758], [-0.026, -0.002, 4.755], [-1.592, 2.742, 4.765], [-7.984, -0.959, 5.418], [-4.63, -0.944, 5.382], [-6.303, 1.926, 5.381], [-1.545, 4.521, 5.477], [-3.138, 1.817, 5.412], [-4.71, 2.562, 8.01], [-6.34, 0.012, 7.188], [-4.713, -0.899, 7.416], [-3.099, 1.827, 7.35], [-6.332, 1.838, 7.362], [-7.9, -0.92, 7.457], [-3.061, 0.036, 7.893], [-1.512, 4.54, 7.452], [-1.587, 2.758, 8.103], [-7.838, 2.745, 8.171], [-5.003, -0.911, 9.847], [-3.221, 0.071, 9.742], [-7.864, -2.53, 10.082], [-1.731, 2.861, 9.998], [-1.757, 4.756, 11.077], [-3.426, 1.909, 10.843], [-6.185, 0.252, 11.002], [-4.645, 3.417, 11.577], [-0.215, 2.079, 11.277], [-6.483, 2.194, 11.596], [-5.276, -0.557, 12.919], [-2.945, 0.76, 13.447], [-7.648, 0.766, 13.853], [-2.47, 3.437, 14.043], [-8.084, -1.979, 14.137], [-5.268, 2.003, 14.769], [-5.378, -0.715, 16.124], [-2.546, 0.711, 16.319], [-8.171, 0.724, 16.466], [-3.019, 3.442, 16.801], [-7.688, -2.002, 16.954], [-5.349, 1.99, 17.777], [-2.154, 2.169, 19.137], [-0.723, 4.9, 19.207], [-6.836, -0.559, 19.219], [-3.87, -0.551, 19.161], [-5.348, 1.975, 20.654], [-3.04, 3.45, 21.418], [-7.685, -2.014, 21.5], [-2.55, 0.74, 21.958], [-8.157, 0.711, 21.97], [-5.357, -0.757, 22.304]]}, "structure_relaxed_in_r2scan": {"lattice_angstrom": [[0.0, 5.448, 0.0], [-7.864, -2.724, 0.0], [1.631, 1.147, 39.148]], "species": ["Zr", "Zr", "Zr", "Ir", "Ir", "Zr", "N", "Zr", "Zr", "Zr", "N", "Zr", "N", "N", "N", "Zr", "Ga", "Ga", "Ga", "Ga", "N", "N", "N", "N", "N", "Al", "Al", "Al", "Al", "Al", "N", "N", "N", "N", "N", "Ga", "Ga", "Ga", "Ga", "Ga", "N", "N", "N", "N", "N", "Al", "Al", "Al", "Al", "Al", "N", "N", "N", "N", "N", "Ga", "Ga", "Ga", "Ga", "Ga", "N", "N", "N", "N", "N", "Al", "Al", "Al", "Al", "Al", "N", "N", "N", "N", "N", "Ga", "Ga", "Ga", "Ga", "Ga", "Al", "Al", "N", "N", "N", "N", "Al", "N", "Al", "Al", "Zr", "N", "N", "N", "Zr", "Zr", "N", "N", "Zr", "Zr", "Zr", "Ir", "Ir", "Zr", "Zr", "Zr", "Zr", "Zr", "Zr", "Ir", "Ir", "Zr", "Zr", "Zr", "Zr", "Zr", "Zr", "Ir", "Ir", "Zr", "Zr", "Zr"], "cartesian_positions_angstrom": [[-6.752, 0.728, -15.586], [-3.911, 2.26, -15.096], [-1.684, 4.843, -15.043], [-4.358, -0.545, -14.624], [-1.303, 2.038, -14.588], [-6.698, -2.002, -13.791], [-6.268, 0.038, -13.599], [-8.086, 0.661, -12.433], [-5.002, 1.077, -12.278], [-3.312, 3.689, -12.275], [-6.888, 2.292, -12.093], [-1.452, 0.771, -11.966], [-1.966, 2.65, -10.957], [-3.472, 0.053, -10.844], [-4.648, 2.775, -10.603], [-6.595, 2.406, -10.021], [-4.93, -0.787, -9.836], [-1.387, 4.349, -9.92], [-7.494, -0.499, -9.949], [-3.233, 1.748, -9.825], [-4.702, -0.891, -7.863], [-1.593, 4.51, -7.933], [-3.143, 1.796, -7.908], [-6.314, 1.856, -7.876], [0.014, 1.845, -7.884], [-3.137, -0.02, -7.322], [-4.728, 2.735, -7.318], [-6.293, 0.04, -7.312], [-0.028, 0.026, -7.3], [-1.56, 2.712, -7.329], [-6.288, 0.008, -5.411], [-3.138, 0.004, -5.427], [-4.714, 2.727, -5.423], [-0.015, 0.006, -5.414], [-1.579, 2.725, -5.43], [-7.864, -0.898, -4.762], [-4.716, -0.902, -4.764], [-6.293, 1.824, -4.764], [-1.578, 4.537, -4.755], [-3.145, 1.817, -4.759], [-7.864, -0.908, -2.798], [-4.718, -0.908, -2.798], [-6.291, 1.816, -2.798], [-1.573, 4.54, -2.798], [-3.145, 1.816, -2.798], [-6.291, 0.0, -2.226], [-3.145, 0.0, -2.226], [-4.718, 2.724, -2.226], [0.0, 0.0, -2.226], [-1.573, 2.724, -2.226], [-6.291, 0.0, -0.334], [-3.145, 0.0, -0.334], [-4.718, 2.724, -0.334], [0.0, 0.0, -0.334], [-1.573, 2.724, -0.334], [-7.864, -0.908, 0.334], [-4.718, -0.908, 0.334], [-6.291, 1.816, 0.334], [-1.573, 4.54, 0.334], [-3.145, 1.816, 0.334], [-7.864, -0.908, 2.3], [-4.718, -0.908, 2.3], [-6.291, 1.816, 2.3], [-1.573, 4.54, 2.3], [-3.145, 1.816, 2.3], [-6.291, 0.0, 2.872], [-3.145, 0.0, 2.872], [-4.718, 2.724, 2.872], [0.0, 0.0, 2.872], [-1.573, 2.724, 2.872], [-6.311, -0.0, 4.783], [-3.164, -0.001, 4.782], [-4.737, 2.748, 4.772], [-0.026, 0.013, 4.748], [-1.585, 2.738, 4.747], [-7.907, -0.91, 5.438], [-4.74, -0.892, 5.464], [-6.323, 1.836, 5.402], [-1.573, 4.539, 5.439], [-3.153, 1.835, 5.401], [-4.757, 2.631, 7.963], [-6.46, 0.082, 7.915], [-4.764, -0.853, 7.509], [-3.159, 1.852, 7.335], [-6.36, 1.855, 7.339], [-7.96, -0.902, 7.39], [-3.072, 0.079, 7.919], [-1.566, 4.546, 7.392], [-1.642, 2.755, 8.055], [-7.888, 2.753, 8.053], [-4.784, -0.947, 9.966], [-3.029, 0.096, 9.788], [-7.846, -2.709, 9.945], [-1.739, 2.752, 9.952], [-1.617, 4.568, 10.996], [-3.317, 1.765, 11.162], [-6.545, 0.083, 9.786], [-4.845, 3.193, 11.562], [-0.11, 1.836, 10.966], [-6.33, 1.75, 11.216], [-4.895, -0.847, 13.049], [-2.572, 0.53, 13.482], [-7.224, 0.546, 13.525], [-2.09, 3.235, 14.004], [-7.753, -2.164, 14.022], [-4.958, 1.811, 14.658], [-5.026, -0.872, 16.073], [-2.222, 0.513, 16.267], [-7.765, 0.547, 16.309], [-2.64, 3.262, 16.745], [-7.371, -2.178, 16.788], [-5.034, 1.83, 17.642], [-1.786, 1.967, 19.019], [-0.456, 4.685, 19.064], [-6.543, -0.726, 19.093], [-3.565, -0.742, 19.058], [-5.096, 1.831, 20.49], [-2.756, 3.309, 21.303], [-7.398, -2.152, 21.344], [-2.299, 0.599, 21.818], [-7.851, 0.574, 21.788], [-5.098, -0.832, 22.172]]}}], "notes_on_the_results": {"notes": ["in cell 1 one or more of the contact's atoms have at least four N neighbours, as in their nitride, which the mixed layer's thickness can miss; the barrier is that of this reacted interface", "in cell 1 the two interfaces together hold much more N than the semiconductor's formula gives, as the search could add and remove atoms; a real contact with less N to draw on could have another barrier", "in its cell the two crystals have mixed, so the interface isn't abrupt: the barrier there is that of the mixed layer found, and not of the contact's own crystal and face, and the interface energy includes the heat of that reaction, as far as this thin cell and short search let it go", "the search could add or remove atoms at the chemical potentials given, as if from a reservoir, and the interface energy includes what that gained; had the two crystals been their only source, with pure elements left over or the alloy's proportions shifted, the same cells would give 0.05 J/m², or less if those elements reacted in turn"]}, "run_times": ["structure search with the learned potential PET-MAD, 4 runs (121 to 204 atoms): 558 to 890 s each on 16 vCPUs (AMD EPYC, Intel Xeon).", "r²SCAN relaxation in our DFT code (122 atoms): 464 s on 16 vCPUs (AMD EPYC).", "r²SCAN single point in our DFT code (122 atoms): 756 s on 16 vCPUs (AMD EPYC)."]}